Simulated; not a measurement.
{"formula": "CsOsWO6", "space_group": "Imma", "property": "refractive index and optical absorption", "method": {"name": "r²SCAN by independent particles, moved to HSE06's gap, without excitons, local fields, phonons or spin–orbit coupling", "program": "dft", "known_error": "In our test on PbTe, whose gap spin–orbit coupling nearly closes, this method falsely made it a solar cell of 28% efficiency."}, "notes": ["Spin–orbit coupling, which is left out, may change the gap and this spectrum.", "The onsets share the error of HSE06's gap. In our one test on a magnet of a 4d or 5d metal HSE06's gap was about 2 eV wider than the measured one, and in 44 magnetic insulators of 3d metals it missed by 0.7 eV on average.", "Coordinates of k are in the reciprocal axes of the conventional cell.", "The remaining notes are on the crystal's structure and ground state.", "With spin–orbit coupling a gap in r²SCAN is usually too narrow, so it needn't be nearer the real one than the gap without.", "The magnetic orders were compared without spin–orbit coupling, which is strong on Os, and can change which is lowest.", "r²SCAN can choose the wrong magnetic order, or give one to a crystal that really has none."], "caution": "Some of these results are doubtful; see the notes after them.", "values": {"refractive_index_at_long_wavelengths": 2.51, "electronic_permittivity": 6.28, "refractive_index_at_589_nm": 3.06, "refractive_index_at_589_nm_by_polarisation": {"along a": 3.73, "along b": 2.56, "along c": 2.76}, "birefringence_at_long_wavelengths": 0.452, "birefringence_at_589_nm": 1.171, "abbe_number": null, "onset_of_direct_absorption_at_1_per_μm_eV": 2.19, "onset_above_band_gap_eV": 0.4, "onset_of_direct_absorption_at_10_per_μm_eV": 2.3, "direct_absorption_at_589_nm_per_μm": 0.28, "efficiency_of_an_ideal_solar_cell_0.5_μm_thick_by_direct_absorption_percent": 15.5}, "structure": {"cell": {"a": 7.207, "b": 7.292, "c": 10.299}, "sites": [["Cs", "4e", 0, 0.25, 0.6208], ["Os", "4c", 0.25, 0.25, 0.25], ["W", "4a", 0, 0, 0], ["O", "4e", 0, 0.25, 0.3093], ["O", "4e", 0, 0.25, 0.938], ["O", "16j", 0.1875, 0.0639, 0.1211]], "relaxed_in": "r²SCAN", "starting_structure": "a calculated one from the Alexandria database"}, "ground_state": {"method": "r²SCAN", "program": "dft", "energy_above_hull_meV_per_atom": 0, "magnetic_order": "antiferromagnetic"}, "notes_on_the_results": {"notes": ["Spin–orbit coupling takes much of r²SCAN's gap, so this spectrum, which lacks it, may be far from the real one.", "Every transition is moved up by 1.10 eV, which makes the least direct gap 1.98 eV, as in HSE06. The band gap in HSE06 is 1.79 eV, and without phonons nothing is absorbed between the two.", "The transition across r²SCAN's least direct gap, at the zone-boundary point k = (0.5, 0, 0.5), is forbidden or nearly so: its Kane energy 2|p|²/m is under 0.01 eV. The first transition at that point whose mean Kane energy is 1 eV or more lies 2.47 eV higher.", "Some polarisation reaches 1 per μm at 2.16 eV, and at 2.26 eV all of them do, a spread of 0.10 eV. By axis, it is first reached at 2.19 eV along a, 2.26 eV along b and 2.16 eV along c.", "Up to 9 eV, the mean ε₂, smoothed by 0.1 eV, has peaks of 6.7 at 2.5 eV, 9.7 at 4.5 eV, 5.3 at 6.0 eV and 3.1 at 8.1 eV.", "Light of 589 nm lies above the direct gap, so the index there is the real part of a complex one, which we haven't tested and which can change fast with the wavelength. The mean index doesn't rise from 656 nm to 486, where it is 2.84 and 2.50, so it has no Abbe number.", "Sunlight (AM1.5G) offers 19.9 mA/cm² above the band gap of 1.79 eV, of which a film 500 nm thick on a mirror, with no reflection at its front, absorbs 11.4 by direct transitions. With only the radiative loss of a perfect absorber with that gap, a film's efficiency would be 15.5%. That is as uncertain as the absorption near the edge.", "The shift exceeds the gap that it corrects, so the strength of the absorption near the edge is uncertain. Where that absorption is strong, the index is uncertain too, even at long wavelengths. In a magnet one shift for all transitions is crude, and those within an ion's own shell, which colour many such crystals, are missing. If p, d or f levels of Os and W form a band edge, spin–orbit coupling mixes them, which can brighten a weak or forbidden transition, though not one that parity forbids, and can shrink the spread between polarisations.", "The remaining notes are on the crystal's structure and ground state.", "Without a U, the gap in r²SCAN of a compound with moments on an open d shell can be several times too narrow."]}, "run_times": {"this_property": ["HSE06 single point with band energies (18 atoms, 3×3×3 k-mesh, bands at 5 k-points, spin-polarised): 25 s on 16 vCPUs (AMD EPYC).", "r²SCAN single point with independent-particle optics (18 atoms, 5×5×5 k-mesh, 152 bands, k·p interpolation between the k-points, spin-polarised): 81 s on 16 vCPUs (Intel Xeon).", "r²SCAN single point with independent-particle optics (18 atoms, 5×5×5 k-mesh, 1 k-point for the optics, 44 empty bands, spin-polarised): 24 s on 16 vCPUs (AMD EPYC).", "Together these used 35 vCPU-minutes."]}}